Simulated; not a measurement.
{"formula": "KAuIn3", "space_group": "I4mm", "property": "Bader charges", "method": {"name": "r²SCAN, with Bader's analysis of the density", "program": "our DFT code", "known_error": "In our tests on over 100 crystals, our DFT code's and VASP's mean charges of an element differed by 0.01 e in the median, and by about 0.3 e at most, in perchlorates, where our DFT code's match a calculation with all the electrons."}, "notes": ["Sites are numbered by element in the order of the structure's list, and are given only where an element's atoms differ by 0.05 e or more.", "A Bader charge is not an oxidation state: in a salt it's usually smaller, and in an alloy it also counts how the atoms share the space.", "Our own script averages the atoms' charges, and gives any maximum of the density on a bond between two like atoms of a non-metal or metalloid to those atoms.", "Electrons between the atoms, as in an electride, count as an atom's unless the density has a maximum there.", "The values leave out spin–orbit coupling."], "structure": {"cell": {"a": 4.802, "c": 12.037}, "sites": [["K", "2a", 0, 0, 0], ["Au", "2a", 0, 0, 0.381], ["In", "2a", 0, 0, 0.6073], ["In", "4b", 0, 0.5, 0.2601]], "relaxed_in": "r²SCAN", "starting_structure": "a calculated one from the Alexandria database"}, "values": {"mean_charges_e": {"K": 0.76, "Au": -1.01, "In": 0.08}, "charges_of_unlike_sites_e": {"In1": -0.09, "In2": 0.17}, "mean_basin_volumes_Å3": {"K": 21.1, "Au": 32.1, "In": 28.5}}, "ground_state": {"method": "r²SCAN", "program": "our DFT code", "energy_above_hull_meV_per_atom": 12, "magnetic_order": "none"}, "run_times": {"this_property": ["Our DFT code, r²SCAN single point with Bader charges (5 atoms, 800 k-points): 9 s on 4 vCPUs (AMD EPYC)."]}}